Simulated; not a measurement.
{"step": "Rh(EtCp)(cod)* → Rh(cyclo[C(CHCH3)CHCHCHCH])(cod)* + H*", "covered_by": "CO*, 9 in the cell, or 5.7 a nm²", "abbreviations": {"EtCp": "ethylcyclopentadienyl, C7H9", "cod": "1,5-cyclooctadiene, C8H12"}, "face": "Rh(111)", "about": "Part of a network of reactions for the thermal atomic layer deposition of Rh on itself. The slab was cut from the crystal at rev-vdW-DF2's lattice (a = 3.811 Å), and is 6.6 Å thick, with its lowest 50% of atoms held. In rev-vdW-DF2's tests of this slab with Cl, CO and an adatom, a finer k-mesh than the energies' moved an energy of adsorption by up to 0.01 eV (0.6%), a wider cell (where the site was the same) by 0.04 eV (2.1%), and more held layers by 0.06 eV (3.0%), where the percentages are of those energies' mean size. The clean slab has no moment in rev-vdW-DF2, but r²SCAN+rVV10 has a magnetic state that is 3 meV an atom lower, which isn't used.", "method": "Plane-wave PAW DFT in our DFT code. rev-vdW-DF2 made the structures and vibrations, from starts that learned potentials proposed, and r²SCAN+rVV10, optB88-vdW and RPBE are single points on those structures. optB88-vdW is close kin to rev-vdW-DF2, so their agreement shows little. RPBE has no dispersion, so it binds large fragments too weakly, to the slab and to each other. A star marks what is adsorbed. Energies are electronic, with no zero-point energy unless they say so. PET-MAD ran with D3 dispersion. The slab is Rh100, with its lowest 50 atoms held, in a cell of 1.57 nm² by 27.5 Å, with a dipole correction. Its k-mesh is 2×2 shifted for structures and 3×3 for energies, which are extrapolated from a Gaussian smearing of 0.2 eV. Each energy had a search for lower electronic states. rev-vdW-DF2's also tested for a magnet, and the other methods have spin only where it found one. In a bond or a structure the slab's atoms are marked (s) and the layer's (l), and z is from the slab's highest atom under the layer alone. Atoms count as bonded within 1.22 times the sum of their covalent radii plus 0.1 Å, and hollows of different stacking aren't told apart. Wavenumbers are with the slab held still, so by the reduced mass the stretch of a bond to one of its atoms is too low, by up to about half where that atom is much the lighter. The layer is held still too, so the stretch of a heavy atom's bond to one of its light atoms can be several times too low. The layer's copies are spectators, and whatever the equation names is added to them. Every structure has that same count, which stay whole on the slab but are arranged anew, and its energy is taken against the layer alone, as its own search arranged it, which needn't be the lowest way. What is added can squeeze the spectators into the rest of a small cell, which can cost more than on a wide face at this coverage. Only a metal atom that is added, bare or in a complex, may bond to spectators, and not if one of its ligands is their like. Any other bond to one counts as another species, and so as another step. Whether such a layer would form, or last at a process's temperature, isn't tested here. Each reactant and product is at its lowest found, in a cell of its own with the whole layer. But Rh(EtCp)(cod)* was sought by landing the free molecule, so a lower form may lie behind a barrier. A path may pass through such a form, and the values still count from the given one.", "the_layer_alone_in_rev-vdW-DF2": {"copies_by_their_bonds": {"C to 3 Rh": 9}}, "search": "The learned potential PET-MAD began 18 scans and 40 guesses with the bonds half made, tried tops in 64 further arrangements of the spectators, and refined the lowest. DFT tried 3 of its lowest paths, and a lower one may exist. Moves between sites, of the spectators too, are taken to be faster than the step.", "known_errors": ["Against 15 barriers of small molecules on Ru, Rh, Ir and NiAl, derived from measurements (three are those of functionals that match molecular beams, one of them RPBE), the mean absolute error was 0.41 eV (46% of the mean size) in rev-vdW-DF2, 0.50 (55%) in r²SCAN+rVV10, 0.35 (39%) in optB88-vdW and 0.16 (18%) in RPBE. On average rev-vdW-DF2 put the 7 from the gas 0.56 eV (77%) too low, the 5 splittings on the surface 0.29 eV (31%) too low and the 3 recombinations 0.28 eV (22%) too high. In rev-vdW-DF2, 29 differences between them of over 0.2 eV (0.87 on average) were 58% off, and 86% had the right sign. So rev-vdW-DF2 missed our pass mark (0.2 eV and 25%, with differences under 50% off and 85% right in sign). RPBE met it. Trends between faces are barely tested. No measured case had a halogen, a precursor or a large ligand, or was on Mo or a silicide.", "In all 26 whole reactions that were checked against tabulated enthalpies (of metal halides, carbonyls and RuO₄), all four methods put the way from the gaseous precursor to the film too far uphill, by a mean 1.6 to 1.9 eV a molecule (47% to 57% of the mean size). Their spread doesn't show this error, and how it's shared among the steps is unknown.", "That check is of clean faces. Among spectators only two values were checked, water's binding among O on Ru and CO's barrier to burning among O on Rh (with 0.44 of a layer, against the measured 0.5), and the mean absolute error was 0.18 eV (20% of the mean size) in rev-vdW-DF2, 0.33 (37%) in r²SCAN+rVV10, 0.18 (21%) in optB88-vdW and 0.27 (30%) in RPBE. These are too few for a pass.", "A lower arrangement may exist. A fragment that is no step's reactant has seldom had such a start.", "Of 161 random states and tops on covered faces, a search twice as long from another seed found one lower by over 0.1 eV for 29 (18%), by 1.12 eV at most, and only a higher one for 25. It found one for 1 of the 2 that had none.", "In 14 random cases with no spin in the narrower cells, VASP's r²SCAN+rVV10 gave the saddles' heights over their two ends within 0.008 eV of this program's on average (1.0% of their mean size), and 0.04 eV at worst."], "outcome": "The top is a saddle that was converged on DFT's forces, with a negative curvature along its mode. DFT relaxations from its two sides gave the structures before and after it. Those could stop at 0.05 eV/Å, so either may be a shelf and no true minimum.", "top_above_the_reactants_eV": {"covered": {"rev-vdW-DF2": 0.33, "r²SCAN+rVV10": 0.28, "optB88-vdW": 0.45, "RPBE": 0.53, "range": "0.25 eV, 63% of their mean size (0.17 eV without RPBE)"}, "clean": {"rev-vdW-DF2": 0.33, "r²SCAN+rVV10": 0.25, "optB88-vdW": 0.48, "RPBE": 0.69}}, "top_above_the_free_molecule_eV": {"covered": {"rev-vdW-DF2": -2.26, "r²SCAN+rVV10": -2.83, "optB88-vdW": -2.28, "RPBE": 0.55, "range": "3.38 eV, 171% of their mean size (0.57 eV without RPBE)", "signs": "differ, but only by RPBE's"}, "clean": {"rev-vdW-DF2": -1.23, "r²SCAN+rVV10": -1.71, "optB88-vdW": -1.15, "RPBE": 1.07}}, "rise_of_the_top_from_the_clean_face_eV": {"rev-vdW-DF2": -1.03, "r²SCAN+rVV10": -1.12, "optB88-vdW": -1.13, "RPBE": -0.52, "range": "0.61 eV, 64% of their mean size (0.10 eV without RPBE)", "signs": "agree"}, "rates": {"about": "By transition-state theory, at kT/h over the highest in free energy of the top and the two sides, with no tunnelling, diffusion or count of equivalent paths. Where two fragments meet, a constant is per site, and is to be multiplied by both coverages. The adsorbate's atoms vibrate harmonically on a rigid slab, with imaginary modes and those under 50 cm⁻¹ raised to that, which understates the entropy of what is loosely bound. They leave out the layer's own vibrations and the entropy of its arrangements. The products apart have no energy here, so no rise to them is counted.", "°C": [200, 300, 400], "forward": {"rev-vdW-DF2_zero_point_change_to_the_top_eV": -0.12, "rev-vdW-DF2_prefactor_over_the_top_at_300_°C_per_s": "3.6e+12", "log10_rate_constant_per_s": {"rev-vdW-DF2": [10.2, 10.7, 11.0], "r²SCAN+rVV10": [10.7, 11.1, 11.4], "optB88-vdW": [8.9, 9.6, 10.1], "RPBE": [8.1, 8.9, 9.5], "range": [2.6, 2.2, 1.9], "range_without_RPBE": [1.8, 1.5, 1.3]}}, "from_the_gas": {"about": "Of an ideal gas that is trapped at every collision, and then either leaves or takes this step, on 15 sites a nm². It assumes a free way to where the path begins, which may be a ready hole in the layer, so the real chance may be orders of magnitude lower.", "collisions_per_site_and_s_at_10_Pa": [4600.0, 4200.0, 3900.0], "log10_chance_per_collision_if_the_way_in_is_free": {"rev-vdW-DF2": [0.0, 0.0, 0.0], "r²SCAN+rVV10": [0.0, 0.0, 0.0], "optB88-vdW": [0.0, 0.0, 0.0], "RPBE": [-10.4, -9.5, -8.8], "range": [10.4, 9.5, 8.8], "range_without_RPBE": [0.0, 0.0, 0.0]}}}, "in_rev-vdW-DF2": {"apart": {"Rh(EtCp)(cod)*": "C to 1 Rh (×4)", "H*": "H to 3 Rh"}, "along_the_path": {"before": {"eV_against_the_top_on_the_structures_mesh": -0.35, "parting_C6–H8_Å": 1.14, "bonded": "C to 1 Rh (×4)"}, "top": {"eV_against_the_top_on_the_structures_mesh": 0.0, "parting_C6–H8_Å": 1.45, "bonded": "C to 1 Rh (×5); H to 1 Rh"}, "after": {"eV_against_the_top_on_the_structures_mesh": -0.63, "parting_C6–H8_Å": 2.45, "bonded": "C to 1 Rh (×6); H to 3 Rh"}}, "at_the_top": {"bonds_to_the_slab_Å": {"C6–Rh(s)": [2.35], "H8–Rh(s)": [1.66], "C10–Rh(s)": [2.19], "C12–Rh(s)": [2.35], "C14–Rh(s)": [2.25], "C16–Rh(s)": [2.27]}, "own_bonds_Å": {"C2–C6": 1.52, "Rh1–C9": 2.36, "C6–C9": 1.48, "Rh1–C10": 2.43, "C9–C10": 1.47, "Rh1–C12": 2.37, "C10–C12": 1.48, "Rh1–C14": 2.34, "C12–C14": 1.45, "Rh1–C16": 2.25, "C9–C16": 1.47, "C14–C16": 1.48, "Rh1–C18": 2.15, "Rh1–C20": 2.13, "C18–C20": 1.42, "C20–C22": 1.51, "C22–C25": 1.54, "Rh1–C28": 2.12, "C25–C28": 1.52, "Rh1–C30": 2.12, "C28–C30": 1.42, "C30–C32": 1.51, "C18–C35": 1.52, "C32–C35": 1.54}, "bader_charge_e": 0.57, "bader_charges_e": {"Rh1": 0.48, "C2": 0.03, "C6": -0.06, "C9": -0.09, "C10": -0.16, "C12": -0.15, "C14": -0.13, "C16": -0.19, "C18": -0.08, "C20": -0.07, "C22": 0.05, "C25": 0.05, "C28": -0.07, "C30": -0.07, "C32": 0.06, "C35": 0.05}, "work_function_eV": {"the_layer_alone": 6.86, "with_it": 4.77}, "wavenumbers_cm-1": "828i 33 37 42 64 82 87 105 120 147 165 173 180 204 230 242 261 275 297 323 332 368 380 409 419 437 468 493 502 512 552 565 602 673 677 748 769 788 794 808 813 820 825 859 864 874 882 890 941 947 955 958 963 981 986 994 1006 1016 1029 1057 1071 1112 1138 1144 1160 1171 1190 1203 1215 1225 1235 1276 1282 1284 1287 1318 1323 1331 1355 1359 1361 1364 1417 1423 1428 1432 1440 1448 1458 1468 1791 2906 2908 2937 2954 2956 2963 2966 2972 2993 3000 3009 3011 3016 3023 3027 3047 3077 3101 3106 3120", "to_the_nearest_spectators_Å": ["H11–O(l) 2.29", "H17–O(l) 2.33", "H13–O(l) 2.48"], "structure_Å": "Rh1 0.00 0.00 4.06; C2 -2.49 2.49 3.14; H3 -2.14 2.26 4.16; H4 -3.52 2.86 3.20; H5 -1.87 3.30 2.74; C6 -2.42 1.23 2.29; H7 -3.10 0.44 2.67; H8 -3.48 1.49 1.33; C9 -1.09 0.63 2.07; C10 0.20 1.35 2.05; H11 0.33 2.37 2.43; C12 1.28 0.34 2.10; H13 2.30 0.57 2.40; C14 0.70 -0.98 2.06; H15 1.19 -1.90 2.39; C16 -0.77 -0.81 2.10; H17 -1.49 -1.59 2.35; C18 0.46 1.21 5.77; H19 0.54 2.24 5.39; C20 1.55 0.35 5.48; H21 2.39 0.79 4.93; C22 1.86 -0.94 6.20; H23 2.57 -1.50 5.57; H24 2.38 -0.73 7.15; C25 0.60 -1.80 6.44; H26 0.90 -2.86 6.50; H27 0.14 -1.56 7.41; C28 -0.42 -1.64 5.33; H29 -0.55 -2.51 4.68; C30 -1.50 -0.71 5.38; H31 -2.39 -0.97 4.77; C32 -1.77 0.25 6.51; H33 -2.52 0.97 6.17; H34 -2.22 -0.28 7.37; C35 -0.50 1.01 6.94; H36 0.02 0.48 7.75; H37 -0.78 2.00 7.34; Rh(s) -2.54 1.66 -0.01; Rh(s) 0.18 1.68 -0.12; Rh(s) 1.49 -0.65 -0.02; Rh(s) -1.18 -0.69 -0.12; O(l) 0.20 4.65 2.49; O(l) -3.75 -2.11 2.49; O(l) 4.03 2.34 2.55"}}, "doubts": ["The barrier to getting through the layer from the gas has no estimate here, and may be what limits this step."], "run_times": ["a search for a fragment's layers with the learned potential PET-MAD (162 atoms): 3,281 s on 16 vCPUs (AMD EPYC).", "anneals by molecular dynamics, and relaxations with a learned potential, and not DFT (118 atoms): 119 s on one shared H100.", "relaxations with a learned potential, and not DFT (118 atoms): 2 s on one shared H100.", "rev-vdW-DF2 relaxation of a slab in our DFT code, 4 runs (118 atoms): 148 to 1,410 s each on 16 vCPUs (AMD EPYC, Intel Xeon).", "rev-vdW-DF2 single point on a slab in our DFT code, with a search for lower electronic states, 4 runs (118 to 155 atoms): 60 to 1,902 s each on 16 vCPUs (AMD EPYC, Intel Xeon).", "a search for a fragment's poses with the learned potential PET-MAD (137 atoms): 1,999 s on 16 vCPUs (Intel Xeon).", "a search for a step's saddles with the learned potential PET-MAD, 2 runs (137 to 155 atoms): 1,419 to 3,267 s each on 16 vCPUs (AMD EPYC, Intel Xeon).", "a search for a fragment's poses among spectators with the learned potential PET-MAD (155 atoms): 630 s on 16 vCPUs (AMD EPYC).", "rev-vdW-DF2 search for a saddle and its ends in our DFT code, with the learned potential PET-MAD choosing the steps (155 atoms): 10,993 s on 16 vCPUs (Intel Xeon).", "r²SCAN+rVV10 single point on a slab in our DFT code, with a search for lower electronic states, 2 runs (118 to 155 atoms): 491 to 494 s each on 16 vCPUs (AMD EPYC).", "optB88-vdW single point on a slab in our DFT code, with a search for lower electronic states, 2 runs (118 to 155 atoms): 141 to 214 s each on 16 vCPUs (AMD EPYC).", "RPBE single point on a slab in our DFT code, with a search for lower electronic states, 2 runs (118 to 155 atoms): 123 to 326 s each on 16 vCPUs (AMD EPYC, Intel Xeon).", "rev-vdW-DF2 force constants of an adsorbate by finite differences in our DFT code, 7 runs (155 atoms): 1,355 to 6,582 s each on 16 vCPUs (AMD EPYC, Intel Xeon)."]}